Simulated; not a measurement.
{"formula": "Au3Ga2Sn", "space_group": "Pmma", "property": "Bader charges", "method": {"name": "r²SCAN, with Bader's analysis of the density", "program": "our DFT code", "known_error": "In our tests on over 100 crystals, our DFT code's and VASP's mean charges of an element differed by 0.01 e in the median, and by about 0.3 e at most, in perchlorates, where our DFT code's match a calculation with all the electrons."}, "notes": ["A Bader charge is not an oxidation state: in a salt it's usually smaller, and in an alloy it also counts how the atoms share the space.", "Our own script averages the atoms' charges, and gives any maximum of the density on a bond between two like atoms of a non-metal or metalloid to those atoms.", "Electrons between the atoms, as in an electride, count as an atom's unless the density has a maximum there.", "The values leave out spin–orbit coupling."], "values": {"mean_charges_e": {"Au": -0.62, "Ga": 0.66, "Sn": 0.52}, "mean_basin_volumes_Å3": {"Au": 23.3, "Ga": 14.4, "Sn": 23.9}}, "structure": {"cell": {"a": 5.606, "b": 4.236, "c": 10.34}, "sites": [["Au", "2a", 0, 0, 0], ["Au", "4j", 0.002, 0.5, 0.2962], ["Ga", "2e", 0.25, 0, 0.2264], ["Ga", "2f", 0.25, 0.5, 0.9229], ["Sn", "2e", 0.25, 0, 0.5749]], "relaxed_in": "r²SCAN", "starting_structure": "a calculated one from the Alexandria database"}, "ground_state": {"method": "r²SCAN", "program": "our DFT code", "energy_above_hull_meV_per_atom": 77, "magnetic_order": "none"}, "run_times": {"this_property": ["Our DFT code, r²SCAN single point with Bader charges (12 atoms, 378 k-points): 10 s on 16 vCPUs (AMD EPYC)."]}}